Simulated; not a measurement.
{"material": "amorphous LuScO₃ on 4H-SiC", "family": "amorphous insulators on GaN and silicon carbide", "design": {"channel": "4H-SiC", "host": "Lu", "guest": "Sc", "share": 0.5, "nitrogen": 0}, "what": "one periodic stack of partly crystallised LuScO₃ and 4H-SiC(0001), with two interfaces", "formula": "Lu19Sc19C120H24O69Si120", "method": "Quenched from the melt with the learned potential PET-MAD, and partly relaxed in r²SCAN with the channel's inner planes held. The barriers use this stack's line-up, HSE06 edges for the channel, and dielectric-dependent PBE0 edges for the vibrating glass. The channel is two mirrored halves, whose backs are capped with hydrogen and face each other across a gap.", "check_against_measurements": {"summary": "Barriers for holes were compared with 18 photoemission values from three groups, mostly of simple oxides on GaN. A change of insulator within one group's values was 0.63 eV off, against 1.03 eV for predicting no change, but among the metal oxides alone it was hardly better than predicting no change. Barriers for electrons failed the same check (1.6 eV off, no better than no change), and oxynitrides, the interface's own dipole and the other properties are unchecked.", "properties": {"barrier for holes": {"bar": "missed, with an error in a change of 0.63 eV, where 0.5 was allowed and predicting no change gives 1.03", "least_change_taken_as_resolved": "0.65 eV"}}, "failed": {"barrier for electrons": "an error in a change of 1.63 eV, against a bar of 0.50 and 1.60 for predicting no change"}}, "known_limit": "Against 12 measured cases on GaN and SiC, ten of this method's conduction edges were within about 0.8 eV, as often high as low. MgO's was about 3 eV too low, and that of an oxide of Al and Ti 1.5 eV too high. So a change in the barrier for electrons between insulators was no better than predicting none.", "caveats": ["By our own rule, a cell is partly crystallised if its cations' strongest Bragg peak is over half a perfect crystal's. Glassy ones have 0.15 to 0.4 of it, and some lie between.", "The hybrid's gaps of these glasses can miss those of real films by about 2 eV either way. Silica's is 9.9 eV against a measured 8.9 (Afanas'ev and Stesmans, 2000), and MgO's barriers on GaN are 2.3 eV for holes and 0.1 for electrons, against a measured 1.2 and 2.8 (Supardan and colleagues, 2019)."], "quench_ps": 13.8, "partly_crystallised": true, "strongest_bragg_peak_of_the_cations": 0.582, "barriers_ev": {"electrons": 0.652, "holes": 2.02}, "r2scan_gap_at_one_k_point_ev": 1.883, "largest_force_left_ev_angstrom": 0.062, "structure_from_learned_potential": {"lattice_angstrom": [[9.228, 5.328, 0.0], [-9.228, 5.328, 0.0], [0.0, 0.0, 43.926]], "sites_fractional": [["Si", 0.9955, 0.4949, 0.6238], ["Si", 0.1672, 0.8333, 0.6238], ["Si", 0.004, 0.0, 0.6234], ["Si", 0.1663, 0.3306, 0.624], ["Si", 0.3329, 0.6622, 0.624], ["Si", 0.3349, 0.1661, 0.6243], ["Si", 0.5013, 0.4988, 0.6243], ["Si", 0.6659, 0.8304, 0.6238], ["Si", 0.4969, 0.9951, 0.6246], ["Si", 0.6656, 0.3307, 0.6247], ["Si", 0.8336, 0.6672, 0.6247], ["Si", 0.8325, 0.1614, 0.6243], ["C", 0.165, 0.6631, 0.6106], ["C", 0.3339, 0.9985, 0.6095], ["C", 0.1691, 0.1672, 0.6094], ["C", 0.3329, 0.4975, 0.6097], ["C", 0.4986, 0.8304, 0.61], ["C", 0.5014, 0.3323, 0.61], ["C", 0.6672, 0.6658, 0.6098], ["C", 0.8332, 0.9974, 0.6097], ["C", 0.6655, 0.163, 0.6108], ["C", 0.8316, 0.4983, 0.61], ["C", 0.0007, 0.8315, 0.6096], ["C", 0.9981, 0.3297, 0.6101], ["Si", 0.1662, 0.666, 0.5669], ["Si", 0.3335, 0.9999, 0.5667], ["Si", 0.1674, 0.167, 0.5666], ["Si", 0.3333, 0.4995, 0.5667], ["Si", 0.4996, 0.8328, 0.5667], ["Si", 0.5003, 0.3332, 0.5669], ["Si", 0.6668, 0.6666, 0.5668], ["Si", 0.8331, 0.9996, 0.5667], ["Si", 0.6662, 0.166, 0.5671], ["Si", 0.8327, 0.4998, 0.5668], ["Si", 0.0, 0.8329, 0.5667], ["Si", 0.9995, 0.3325, 0.5667], ["C", 0.1667, 0.5, 0.5523], ["C", 0.3333, 0.8333, 0.5523], ["C", 0.1667, 1.0, 0.5523], ["C", 0.3333, 0.3333, 0.5523], ["C", 0.5, 0.6667, 0.5523], ["C", 0.5, 0.1667, 0.5523], ["C", 0.6667, 0.5, 0.5523], ["C", 0.8333, 0.8333, 0.5523], ["C", 0.6667, 1.0, 0.5523], ["C", 0.8333, 0.3333, 0.5523], ["C", 0.0, 0.6667, 0.5523], ["C", 0.0, 0.1667, 0.5523], ["Si", 0.1667, 0.5, 0.5092], ["Si", 0.3333, 0.8333, 0.5092], ["Si", 0.1667, 1.0, 0.5092], ["Si", 0.3333, 0.3333, 0.5092], ["Si", 0.5, 0.6667, 0.5092], ["Si", 0.5, 0.1667, 0.5092], ["Si", 0.6667, 0.5, 0.5092], ["Si", 0.8333, 0.8333, 0.5092], ["Si", 0.6667, 1.0, 0.5092], ["Si", 0.8333, 0.3333, 0.5092], ["Si", 0.0, 0.6667, 0.5092], ["Si", 0.0, 0.1667, 0.5092], ["C", 0.1667, 0.6667, 0.4949], ["C", 0.3333, 0.0, 0.4949], ["C", 0.1667, 0.1667, 0.4949], ["C", 0.3333, 0.5, 0.4949], ["C", 0.5, 0.8333, 0.4949], ["C", 0.5, 0.3333, 0.4949], ["C", 0.6667, 0.6667, 0.4949], ["C", 0.8333, 0.0, 0.4949], ["C", 0.6667, 0.1667, 0.4949], ["C", 0.8333, 0.5, 0.4949], ["C", 0.0, 0.8333, 0.4949], ["C", 0.0, 0.3333, 0.4949], ["Si", 0.1667, 0.6667, 0.4519], ["Si", 0.3333, 0.0, 0.4519], ["Si", 0.1667, 0.1667, 0.4519], ["Si", 0.3333, 0.5, 0.4519], ["Si", 0.5, 0.8333, 0.4519], ["Si", 0.5, 0.3333, 0.4519], ["Si", 0.6667, 0.6667, 0.4519], ["Si", 0.8333, 0.0, 0.4519], ["Si", 0.6667, 0.1667, 0.4519], ["Si", 0.8333, 0.5, 0.4519], ["Si", 0.0, 0.8333, 0.4519], ["Si", 0.0, 0.3333, 0.4519], ["C", 1.0, 0.5, 0.4377], ["C", 0.1667, 0.8333, 0.4377], ["C", 0.0, 0.0, 0.4377], ["C", 0.1667, 0.3333, 0.4377], ["C", 0.3333, 0.6667, 0.4377], ["C", 0.3333, 0.1667, 0.4377], ["C", 0.5, 0.5, 0.4377], ["C", 0.6667, 0.8333, 0.4377], ["C", 0.5, 1.0, 0.4377], ["C", 0.6667, 0.3333, 0.4377], ["C", 0.8333, 0.6667, 0.4377], ["C", 0.8333, 0.1667, 0.4377], ["Si", 1.0, 0.5, 0.3946], ["Si", 0.1667, 0.8333, 0.3946], ["Si", 0.0, 0.0, 0.3946], ["Si", 0.1667, 0.3333, 0.3946], ["Si", 0.3333, 0.6667, 0.3946], ["Si", 0.3333, 0.1667, 0.3946], ["Si", 0.5, 0.5, 0.3946], ["Si", 0.6667, 0.8333, 0.3946], ["Si", 0.5, 1.0, 0.3946], ["Si", 0.6667, 0.3333, 0.3946], ["Si", 0.8333, 0.6667, 0.3946], ["Si", 0.8333, 0.1667, 0.3946], ["C", 0.1667, 0.6667, 0.3802], ["C", 0.3333, 0.0, 0.3802], ["C", 0.1667, 0.1667, 0.3802], ["C", 0.3333, 0.5, 0.3802], ["C", 0.5, 0.8333, 0.3802], ["C", 0.5, 0.3333, 0.3802], ["C", 0.6667, 0.6667, 0.3802], ["C", 0.8333, 0.0, 0.3802], ["C", 0.6667, 0.1667, 0.3802], ["C", 0.8333, 0.5, 0.3802], ["C", 0.0, 0.8333, 0.3802], ["C", 0.0, 0.3333, 0.3802], ["H", 0.1667, 0.6667, 0.3559], ["H", 0.3333, 0.0, 0.3559], ["H", 0.1667, 0.1667, 0.3559], ["H", 0.3333, 0.5, 0.3559], ["H", 0.5, 0.8333, 0.3559], ["H", 0.5, 0.3333, 0.3559], ["H", 0.6667, 0.6667, 0.3559], ["H", 0.8333, 0.0, 0.3559], ["H", 0.6667, 0.1667, 0.3559], ["H", 0.8333, 0.5, 0.3559], ["H", 0.0, 0.8333, 0.3559], ["H", 0.0, 0.3333, 0.3559], ["Si", 0.997, 0.5058, 0.9995], ["Si", 0.1678, 0.8431, 0.9993], ["Si", 0.9979, 0.0025, 0.9978], ["Si", 0.1664, 0.3397, 0.9971], ["Si", 0.33, 0.6702, 0.0003], ["Si", 0.3344, 0.1713, 0.0081], ["Si", 0.4997, 0.5081, 0.9975], ["Si", 0.666, 0.8352, 0.9988], ["Si", 0.5047, 0.0043, 0.9998], ["Si", 0.6693, 0.3353, 0.0003], ["Si", 0.833, 0.6717, 0.0002], ["Si", 0.8341, 0.1714, 0.9985], ["C", 0.1648, 0.6734, 0.014], ["C", 0.3361, 0.0044, 0.0146], ["C", 0.1655, 0.1701, 0.0129], ["C", 0.332, 0.5027, 0.0135], ["C", 0.4997, 0.8355, 0.014], ["C", 0.5018, 0.3395, 0.0132], ["C", 0.666, 0.6695, 0.0143], ["C", 0.8335, 0.0037, 0.0132], ["C", 0.6687, 0.17, 0.0148], ["C", 0.8313, 0.5037, 0.0147], ["C", 0.0008, 0.8391, 0.0138], ["C", 0.0005, 0.3384, 0.0132], ["Si", 0.1659, 0.6675, 0.057], ["Si", 0.3337, 0.9997, 0.0581], ["Si", 0.1653, 0.1672, 0.0575], ["Si", 0.333, 0.5007, 0.0566], ["Si", 0.5005, 0.8336, 0.057], ["Si", 0.5012, 0.3355, 0.0577], ["Si", 0.6663, 0.6674, 0.057], ["Si", 0.8331, 0.0003, 0.0566], ["Si", 0.6679, 0.1671, 0.0573], ["Si", 0.8333, 0.5006, 0.0574], ["Si", 0.9997, 0.8341, 0.057], ["Si", 0.0002, 0.3345, 0.0565], ["C", 0.1667, 0.5, 0.0715], ["C", 0.3333, 0.8333, 0.0715], ["C", 0.1667, 1.0, 0.0715], ["C", 0.3333, 0.3333, 0.0715], ["C", 0.5, 0.6667, 0.0715], ["C", 0.5, 0.1667, 0.0715], ["C", 0.6667, 0.5, 0.0715], ["C", 0.8333, 0.8333, 0.0715], ["C", 0.6667, 1.0, 0.0715], ["C", 0.8333, 0.3333, 0.0715], ["C", 0.0, 0.6667, 0.0715], ["C", 0.0, 0.1667, 0.0715], ["Si", 0.1667, 0.5, 0.1146], ["Si", 0.3333, 0.8333, 0.1146], ["Si", 0.1667, 1.0, 0.1146], ["Si", 0.3333, 0.3333, 0.1146], ["Si", 0.5, 0.6667, 0.1146], ["Si", 0.5, 0.1667, 0.1146], ["Si", 0.6667, 0.5, 0.1146], ["Si", 0.8333, 0.8333, 0.1146], ["Si", 0.6667, 1.0, 0.1146], ["Si", 0.8333, 0.3333, 0.1146], ["Si", 0.0, 0.6667, 0.1146], ["Si", 0.0, 0.1667, 0.1146], ["C", 0.1667, 0.6667, 0.129], ["C", 0.3333, 0.0, 0.129], ["C", 0.1667, 0.1667, 0.129], ["C", 0.3333, 0.5, 0.129], ["C", 0.5, 0.8333, 0.129], ["C", 0.5, 0.3333, 0.129], ["C", 0.6667, 0.6667, 0.129], ["C", 0.8333, 0.0, 0.129], ["C", 0.6667, 0.1667, 0.129], ["C", 0.8333, 0.5, 0.129], ["C", 0.0, 0.8333, 0.129], ["C", 0.0, 0.3333, 0.129], ["Si", 0.1667, 0.6667, 0.172], ["Si", 0.3333, 0.0, 0.172], ["Si", 0.1667, 0.1667, 0.172], ["Si", 0.3333, 0.5, 0.172], ["Si", 0.5, 0.8333, 0.172], ["Si", 0.5, 0.3333, 0.172], ["Si", 0.6667, 0.6667, 0.172], ["Si", 0.8333, 0.0, 0.172], ["Si", 0.6667, 0.1667, 0.172], ["Si", 0.8333, 0.5, 0.172], ["Si", 0.0, 0.8333, 0.172], ["Si", 0.0, 0.3333, 0.172], ["C", 1.0, 0.5, 0.1862], ["C", 0.1667, 0.8333, 0.1862], ["C", 0.0, 0.0, 0.1862], ["C", 0.1667, 0.3333, 0.1862], ["C", 0.3333, 0.6667, 0.1862], ["C", 0.3333, 0.1667, 0.1862], ["C", 0.5, 0.5, 0.1862], ["C", 0.6667, 0.8333, 0.1862], ["C", 0.5, 1.0, 0.1862], ["C", 0.6667, 0.3333, 0.1862], ["C", 0.8333, 0.6667, 0.1862], ["C", 0.8333, 0.1667, 0.1862], ["Si", 1.0, 0.5, 0.2293], ["Si", 0.1667, 0.8333, 0.2293], ["Si", 0.0, 0.0, 0.2293], ["Si", 0.1667, 0.3333, 0.2293], ["Si", 0.3333, 0.6667, 0.2293], ["Si", 0.3333, 0.1667, 0.2293], ["Si", 0.5, 0.5, 0.2293], ["Si", 0.6667, 0.8333, 0.2293], ["Si", 0.5, 1.0, 0.2293], ["Si", 0.6667, 0.3333, 0.2293], ["Si", 0.8333, 0.6667, 0.2293], ["Si", 0.8333, 0.1667, 0.2293], ["C", 0.1667, 0.6667, 0.2436], ["C", 0.3333, 0.0, 0.2436], ["C", 0.1667, 0.1667, 0.2436], ["C", 0.3333, 0.5, 0.2436], ["C", 0.5, 0.8333, 0.2436], ["C", 0.5, 0.3333, 0.2436], ["C", 0.6667, 0.6667, 0.2436], ["C", 0.8333, 0.0, 0.2436], ["C", 0.6667, 0.1667, 0.2436], ["C", 0.8333, 0.5, 0.2436], ["C", 0.0, 0.8333, 0.2436], ["C", 0.0, 0.3333, 0.2436], ["H", 0.1667, 0.6667, 0.268], ["H", 0.3333, 0.0, 0.268], ["H", 0.1667, 0.1667, 0.268], ["H", 0.3333, 0.5, 0.268], ["H", 0.5, 0.8333, 0.268], ["H", 0.5, 0.3333, 0.268], ["H", 0.6667, 0.6667, 0.268], ["H", 0.8333, 0.0, 0.268], ["H", 0.6667, 0.1667, 0.268], ["H", 0.8333, 0.5, 0.268], ["H", 0.0, 0.8333, 0.268], ["H", 0.0, 0.3333, 0.268], ["O", 0.382, 0.0781, 0.8459], ["Lu", 0.463, 0.6572, 0.931], ["O", 0.4918, 0.3977, 0.8551], ["Lu", 0.7638, 0.9687, 0.873], ["O", 0.6627, 0.8318, 0.6615], ["O", 0.4997, 0.5172, 0.9611], ["O", 0.1772, 0.8369, 0.6613], ["Lu", 0.9741, 0.7049, 0.8719], ["O", 0.3351, 0.7081, 0.7776], ["O", 0.8617, 0.1616, 0.8004], ["Sc", 0.8728, 0.4743, 0.7548], ["O", 0.4546, 0.0711, 0.9089], ["O", 0.971, 0.1473, 0.7211], ["O", 0.6649, 0.8268, 0.9617], ["O", 0.0878, 0.3523, 0.8847], ["O", 0.6725, 0.3277, 0.6624], ["O", 0.4111, 0.536, 0.8891], ["Lu", 0.8669, 0.3602, 0.8762], ["O", 0.4981, 0.4982, 0.6611], ["Sc", 0.4985, 0.8042, 0.6915], ["Lu", 0.8516, 0.9481, 0.6909], ["Lu", 0.0888, 0.3174, 0.8107], ["O", 0.0097, 0.0017, 0.6597], ["O", 0.0424, 0.8312, 0.8297], ["O", 0.0221, 0.0088, 0.7741], ["Sc", 0.2365, 0.5257, 0.7538], ["O", 0.8223, 0.8334, 0.7346], ["Sc", 0.3985, 0.9005, 0.7557], ["Sc", 0.155, 0.1704, 0.7417], ["O", 0.7901, 0.1532, 0.9002], ["Lu", 0.22, 0.0563, 0.8135], ["Lu", 0.3874, 0.9111, 0.8723], ["O", 0.8343, 0.1559, 0.6626], ["O", 0.3188, 0.717, 0.9021], ["O", 0.3015, 0.2058, 0.8998], ["Sc", 0.8311, 0.7435, 0.8126], ["Lu", 0.1503, 0.6609, 0.6901], ["O", 0.9101, 0.6604, 0.779], ["O", 0.1639, 0.8564, 0.8983], ["O", 0.8302, 0.1736, 0.961], ["O", 0.3481, 0.315, 0.7217], ["O", 0.683, 0.4807, 0.7271], ["Sc", 0.5057, 0.2391, 0.8777], ["O", 0.2814, 0.494, 0.8326], ["O", 0.2204, 0.889, 0.7754], ["O", 0.6741, 0.3336, 0.9633], ["Sc", 0.3439, 0.4497, 0.6901], ["O", 0.9853, 0.4859, 0.6619], ["O", 0.5852, 0.9646, 0.8459], ["Sc", 0.2535, 0.0314, 0.9234], ["Sc", 0.0258, 0.8368, 0.7488], ["O", 0.3029, 0.7522, 0.8378], ["Lu", 0.5054, 0.281, 0.7461], ["O", 0.5098, 0.0126, 0.9634], ["O", 0.9757, 0.5526, 0.9053], ["O", 0.4033, 0.2324, 0.7882], ["Sc", 0.8224, 0.8325, 0.9326], ["Sc", 0.8063, 0.511, 0.9346], ["Sc", 0.9954, 0.3126, 0.6913], ["O", 0.6905, 0.3417, 0.9053], ["Lu", 0.6588, 0.1351, 0.8112], ["O", 0.4755, 0.0974, 0.7236], ["Sc", 0.3011, 0.0102, 0.6904], ["O", 0.6825, 0.2901, 0.8444], ["O", 0.1929, 0.3373, 0.7697], ["O", 0.1835, 0.8698, 0.9622], ["O", 0.3389, 0.1605, 0.6611], ["Sc", 0.2786, 0.3335, 0.8688], ["Sc", 0.8068, 0.5068, 0.6891], ["O", 0.3333, 0.8179, 0.7142], ["O", 0.838, 0.3388, 0.7145], ["O", 0.0509, 0.4919, 0.7762], ["O", 0.9827, 0.6447, 0.7199], ["Lu", 0.4886, 0.7568, 0.8158], ["O", 0.6699, 0.9713, 0.7153], ["O", 0.7722, 0.5907, 0.8423], ["O", 0.1524, 0.1896, 0.8352], ["O", 0.0264, 0.5447, 0.8464], ["O", 0.4928, 0.9869, 0.6627], ["O", 0.1567, 0.3279, 0.9606], ["O", 0.8323, 0.6647, 0.6619], ["Lu", 0.1606, 0.6912, 0.9346], ["O", 0.5885, 0.9483, 0.7798], ["O", 0.695, 0.7882, 0.8398], ["O", 0.166, 0.4795, 0.7111], ["Lu", 0.6004, 0.4076, 0.8142], ["O", 0.1517, 0.9958, 0.7196], ["Sc", 0.2177, 0.5668, 0.8678], ["Lu", 0.6573, 0.1506, 0.6931], ["Lu", 0.6354, 0.6367, 0.743], ["O", 0.9955, 0.0054, 0.9605], ["O", 0.9871, 0.52, 0.9627], ["Lu", 0.9986, 0.1959, 0.927], ["O", 0.7915, 0.6579, 0.9034], ["O", 0.9372, 0.9953, 0.9026], ["O", 0.3176, 0.6705, 0.9634], ["O", 0.3347, 0.6594, 0.6619], ["O", 0.692, 0.3229, 0.7783], ["O", 0.1623, 0.3336, 0.6616], ["O", 0.6469, 0.7954, 0.902], ["Lu", 0.8155, 0.0237, 0.7595], ["Lu", 0.1255, 0.6878, 0.8051], ["O", 0.8371, 0.6799, 0.9629], ["Sc", 0.6514, 0.1615, 0.9346], ["Sc", 0.6221, 0.6168, 0.873], ["O", 0.4597, 0.6313, 0.7197], ["O", 0.6159, 0.6121, 0.79]]}, "structure_after_r2scan": {"lattice_angstrom": [[9.228, 5.328, 0.0], [-9.228, 5.328, 0.0], [0.0, 0.0, 43.926]], "sites_fractional": [["Si", 0.9966, 0.4942, 0.6238], ["Si", 0.1676, 0.832, 0.6238], ["Si", 0.005, 0.9989, 0.6234], ["Si", 0.1676, 0.3297, 0.6238], ["Si", 0.3339, 0.6613, 0.6238], ["Si", 0.3354, 0.165, 0.6244], ["Si", 0.5021, 0.4974, 0.624], ["Si", 0.667, 0.8293, 0.6234], ["Si", 0.4979, 0.9945, 0.6244], ["Si", 0.6663, 0.3297, 0.6247], ["Si", 0.8342, 0.6661, 0.6246], ["Si", 0.8339, 0.1604, 0.6242], ["C", 0.1659, 0.6624, 0.6105], ["C", 0.3342, 0.9975, 0.6096], ["C", 0.1697, 0.1661, 0.6094], ["C", 0.3339, 0.4966, 0.6096], ["C", 0.4996, 0.8298, 0.6099], ["C", 0.5019, 0.331, 0.6099], ["C", 0.6678, 0.6646, 0.6096], ["C", 0.8344, 0.9965, 0.6096], ["C", 0.6667, 0.1624, 0.6108], ["C", 0.8325, 0.4974, 0.6101], ["C", 0.0013, 0.8305, 0.6096], ["C", 0.9993, 0.3292, 0.6101], ["Si", 0.1663, 0.6658, 0.5669], ["Si", 0.3335, 0.9997, 0.5667], ["Si", 0.1675, 0.1668, 0.5667], ["Si", 0.3334, 0.4993, 0.5667], ["Si", 0.4997, 0.8327, 0.5667], ["Si", 0.5004, 0.3329, 0.5669], ["Si", 0.667, 0.6663, 0.5667], ["Si", 0.8334, 0.9994, 0.5667], ["Si", 0.6664, 0.1658, 0.5671], ["Si", 0.8329, 0.4996, 0.5669], ["Si", 0.0001, 0.8327, 0.5667], ["Si", 0.9997, 0.3324, 0.5668], ["C", 0.1667, 0.5, 0.5523], ["C", 0.3333, 0.8333, 0.5523], ["C", 0.1667, 1.0, 0.5523], ["C", 0.3333, 0.3333, 0.5523], ["C", 0.5, 0.6667, 0.5523], ["C", 0.5, 0.1667, 0.5523], ["C", 0.6667, 0.5, 0.5523], ["C", 0.8333, 0.8333, 0.5523], ["C", 0.6667, 1.0, 0.5523], ["C", 0.8333, 0.3333, 0.5523], ["C", 0.0, 0.6667, 0.5523], ["C", 0.0, 0.1667, 0.5523], ["Si", 0.1667, 0.5, 0.5092], ["Si", 0.3333, 0.8333, 0.5092], ["Si", 0.1667, 1.0, 0.5092], ["Si", 0.3333, 0.3333, 0.5092], ["Si", 0.5, 0.6667, 0.5092], ["Si", 0.5, 0.1667, 0.5092], ["Si", 0.6667, 0.5, 0.5092], ["Si", 0.8333, 0.8333, 0.5092], ["Si", 0.6667, 1.0, 0.5092], ["Si", 0.8333, 0.3333, 0.5092], ["Si", 0.0, 0.6667, 0.5092], ["Si", 0.0, 0.1667, 0.5092], ["C", 0.1667, 0.6667, 0.4949], ["C", 0.3333, 0.0, 0.4949], ["C", 0.1667, 0.1667, 0.4949], ["C", 0.3333, 0.5, 0.4949], ["C", 0.5, 0.8333, 0.4949], ["C", 0.5, 0.3333, 0.4949], ["C", 0.6667, 0.6667, 0.4949], ["C", 0.8333, 0.0, 0.4949], ["C", 0.6667, 0.1667, 0.4949], ["C", 0.8333, 0.5, 0.4949], ["C", 0.0, 0.8333, 0.4949], ["C", 0.0, 0.3333, 0.4949], ["Si", 0.1667, 0.6667, 0.4519], ["Si", 0.3333, 0.0, 0.4519], ["Si", 0.1667, 0.1667, 0.4519], ["Si", 0.3333, 0.5, 0.4519], ["Si", 0.5, 0.8333, 0.4519], ["Si", 0.5, 0.3333, 0.4519], ["Si", 0.6667, 0.6667, 0.4519], ["Si", 0.8333, 0.0, 0.4519], ["Si", 0.6667, 0.1667, 0.4519], ["Si", 0.8333, 0.5, 0.4519], ["Si", 0.0, 0.8333, 0.4519], ["Si", 0.0, 0.3333, 0.4519], ["C", 1.0, 0.5, 0.4377], ["C", 0.1667, 0.8333, 0.4377], ["C", 0.0, 0.0, 0.4377], ["C", 0.1667, 0.3333, 0.4377], ["C", 0.3333, 0.6667, 0.4377], ["C", 0.3333, 0.1667, 0.4377], ["C", 0.5, 0.5, 0.4377], ["C", 0.6667, 0.8333, 0.4377], ["C", 0.5, 1.0, 0.4377], ["C", 0.6667, 0.3333, 0.4377], ["C", 0.8333, 0.6667, 0.4377], ["C", 0.8333, 0.1667, 0.4377], ["Si", 1.0, 0.5, 0.3946], ["Si", 0.1667, 0.8333, 0.3946], ["Si", 0.0, 0.0, 0.3946], ["Si", 0.1667, 0.3333, 0.3946], ["Si", 0.3333, 0.6667, 0.3946], ["Si", 0.3333, 0.1667, 0.3946], ["Si", 0.5, 0.5, 0.3946], ["Si", 0.6667, 0.8333, 0.3946], ["Si", 0.5, 1.0, 0.3946], ["Si", 0.6667, 0.3333, 0.3946], ["Si", 0.8333, 0.6667, 0.3946], ["Si", 0.8333, 0.1667, 0.3946], ["C", 0.1667, 0.6667, 0.3802], ["C", 0.3333, 0.0, 0.3802], ["C", 0.1667, 0.1667, 0.3802], ["C", 0.3333, 0.5, 0.3802], ["C", 0.5, 0.8333, 0.3802], ["C", 0.5, 0.3333, 0.3802], ["C", 0.6667, 0.6667, 0.3802], ["C", 0.8333, 0.0, 0.3802], ["C", 0.6667, 0.1667, 0.3802], ["C", 0.8333, 0.5, 0.3802], ["C", 0.0, 0.8333, 0.3802], ["C", 0.0, 0.3333, 0.3802], ["H", 0.1667, 0.6667, 0.3559], ["H", 0.3333, 0.0, 0.3559], ["H", 0.1667, 0.1667, 0.3559], ["H", 0.3333, 0.5, 0.3559], ["H", 0.5, 0.8333, 0.3559], ["H", 0.5, 0.3333, 0.3559], ["H", 0.6667, 0.6667, 0.3559], ["H", 0.8333, 0.0, 0.3559], ["H", 0.6667, 0.1667, 0.3559], ["H", 0.8333, 0.5, 0.3559], ["H", 0.0, 0.8333, 0.3559], ["H", 0.0, 0.3333, 0.3559], ["Si", 0.9967, 0.5042, 0.9998], ["Si", 0.1659, 0.84, 0.9995], ["Si", 0.9955, 0.0006, 0.9984], ["Si", 0.1656, 0.3381, 0.9974], ["Si", 0.3305, 0.6688, 0.0003], ["Si", 0.3326, 0.1702, 0.0082], ["Si", 0.4989, 0.5054, 0.9978], ["Si", 0.6649, 0.8339, 0.9987], ["Si", 0.4997, 0.0059, 0.9993], ["Si", 0.6689, 0.3345, 0.0003], ["Si", 0.8317, 0.6698, 0.0004], ["Si", 0.833, 0.1691, 0.9991], ["C", 0.1651, 0.6716, 0.014], ["C", 0.3326, 0.0028, 0.015], ["C", 0.164, 0.1689, 0.0131], ["C", 0.3317, 0.5016, 0.0136], ["C", 0.4989, 0.837, 0.0132], ["C", 0.501, 0.3375, 0.0133], ["C", 0.665, 0.6685, 0.0142], ["C", 0.8316, 0.0018, 0.0136], ["C", 0.6669, 0.1683, 0.0145], ["C", 0.831, 0.5027, 0.0148], ["C", 0.9994, 0.8372, 0.0138], ["C", 0.9994, 0.3368, 0.0133], ["Si", 0.1658, 0.6672, 0.057], ["Si", 0.3332, 0.9995, 0.0582], ["Si", 0.1652, 0.1668, 0.0576], ["Si", 0.3329, 0.5004, 0.0566], ["Si", 0.5006, 0.8342, 0.0566], ["Si", 0.501, 0.3349, 0.0577], ["Si", 0.666, 0.6671, 0.0569], ["Si", 0.8325, 0.9996, 0.0566], ["Si", 0.6674, 0.1666, 0.0571], ["Si", 0.8331, 0.5002, 0.0573], ["Si", 0.9994, 0.8336, 0.0569], ["Si", 0.0001, 0.3343, 0.0565], ["C", 0.1667, 0.5, 0.0715], ["C", 0.3333, 0.8333, 0.0715], ["C", 0.1667, 1.0, 0.0715], ["C", 0.3333, 0.3333, 0.0715], ["C", 0.5, 0.6667, 0.0715], ["C", 0.5, 0.1667, 0.0715], ["C", 0.6667, 0.5, 0.0715], ["C", 0.8333, 0.8333, 0.0715], ["C", 0.6667, 1.0, 0.0715], ["C", 0.8333, 0.3333, 0.0715], ["C", 0.0, 0.6667, 0.0715], ["C", 0.0, 0.1667, 0.0715], ["Si", 0.1667, 0.5, 0.1146], ["Si", 0.3333, 0.8333, 0.1146], ["Si", 0.1667, 1.0, 0.1146], ["Si", 0.3333, 0.3333, 0.1146], ["Si", 0.5, 0.6667, 0.1146], ["Si", 0.5, 0.1667, 0.1146], ["Si", 0.6667, 0.5, 0.1146], ["Si", 0.8333, 0.8333, 0.1146], ["Si", 0.6667, 1.0, 0.1146], ["Si", 0.8333, 0.3333, 0.1146], ["Si", 0.0, 0.6667, 0.1146], ["Si", 0.0, 0.1667, 0.1146], ["C", 0.1667, 0.6667, 0.129], ["C", 0.3333, 0.0, 0.129], ["C", 0.1667, 0.1667, 0.129], ["C", 0.3333, 0.5, 0.129], ["C", 0.5, 0.8333, 0.129], ["C", 0.5, 0.3333, 0.129], ["C", 0.6667, 0.6667, 0.129], ["C", 0.8333, 0.0, 0.129], ["C", 0.6667, 0.1667, 0.129], ["C", 0.8333, 0.5, 0.129], ["C", 0.0, 0.8333, 0.129], ["C", 0.0, 0.3333, 0.129], ["Si", 0.1667, 0.6667, 0.172], ["Si", 0.3333, 0.0, 0.172], ["Si", 0.1667, 0.1667, 0.172], ["Si", 0.3333, 0.5, 0.172], ["Si", 0.5, 0.8333, 0.172], ["Si", 0.5, 0.3333, 0.172], ["Si", 0.6667, 0.6667, 0.172], ["Si", 0.8333, 0.0, 0.172], ["Si", 0.6667, 0.1667, 0.172], ["Si", 0.8333, 0.5, 0.172], ["Si", 0.0, 0.8333, 0.172], ["Si", 0.0, 0.3333, 0.172], ["C", 1.0, 0.5, 0.1862], ["C", 0.1667, 0.8333, 0.1862], ["C", 0.0, 0.0, 0.1862], ["C", 0.1667, 0.3333, 0.1862], ["C", 0.3333, 0.6667, 0.1862], ["C", 0.3333, 0.1667, 0.1862], ["C", 0.5, 0.5, 0.1862], ["C", 0.6667, 0.8333, 0.1862], ["C", 0.5, 1.0, 0.1862], ["C", 0.6667, 0.3333, 0.1862], ["C", 0.8333, 0.6667, 0.1862], ["C", 0.8333, 0.1667, 0.1862], ["Si", 1.0, 0.5, 0.2293], ["Si", 0.1667, 0.8333, 0.2293], ["Si", 0.0, 0.0, 0.2293], ["Si", 0.1667, 0.3333, 0.2293], ["Si", 0.3333, 0.6667, 0.2293], ["Si", 0.3333, 0.1667, 0.2293], ["Si", 0.5, 0.5, 0.2293], ["Si", 0.6667, 0.8333, 0.2293], ["Si", 0.5, 1.0, 0.2293], ["Si", 0.6667, 0.3333, 0.2293], ["Si", 0.8333, 0.6667, 0.2293], ["Si", 0.8333, 0.1667, 0.2293], ["C", 0.1667, 0.6667, 0.2436], ["C", 0.3333, 0.0, 0.2436], ["C", 0.1667, 0.1667, 0.2436], ["C", 0.3333, 0.5, 0.2436], ["C", 0.5, 0.8333, 0.2436], ["C", 0.5, 0.3333, 0.2436], ["C", 0.6667, 0.6667, 0.2436], ["C", 0.8333, 0.0, 0.2436], ["C", 0.6667, 0.1667, 0.2436], ["C", 0.8333, 0.5, 0.2436], ["C", 0.0, 0.8333, 0.2436], ["C", 0.0, 0.3333, 0.2436], ["H", 0.1667, 0.6667, 0.268], ["H", 0.3333, 0.0, 0.268], ["H", 0.1667, 0.1667, 0.268], ["H", 0.3333, 0.5, 0.268], ["H", 0.5, 0.8333, 0.268], ["H", 0.5, 0.3333, 0.268], ["H", 0.6667, 0.6667, 0.268], ["H", 0.8333, 0.0, 0.268], ["H", 0.6667, 0.1667, 0.268], ["H", 0.8333, 0.5, 0.268], ["H", 0.0, 0.8333, 0.268], ["H", 0.0, 0.3333, 0.268], ["O", 0.3973, 0.0694, 0.8437], ["Lu", 0.4672, 0.6501, 0.9312], ["O", 0.5017, 0.3888, 0.8551], ["Lu", 0.7688, 0.9624, 0.8734], ["O", 0.6651, 0.8312, 0.6611], ["O", 0.4995, 0.5094, 0.9613], ["O", 0.1777, 0.8333, 0.6613], ["Lu", 0.9859, 0.703, 0.8727], ["O", 0.3436, 0.6995, 0.7766], ["O", 0.868, 0.1531, 0.8012], ["Sc", 0.8766, 0.4703, 0.7544], ["O", 0.4816, 0.0601, 0.9056], ["O", 0.9766, 0.1443, 0.721], ["O", 0.6633, 0.8238, 0.9614], ["O", 0.0965, 0.3415, 0.8847], ["O", 0.6749, 0.3264, 0.6624], ["O", 0.4188, 0.5241, 0.8897], ["Lu", 0.8799, 0.3565, 0.8765], ["O", 0.5008, 0.4967, 0.6608], ["Sc", 0.5015, 0.8023, 0.6907], ["Lu", 0.8524, 0.9445, 0.6905], ["Lu", 0.0974, 0.2999, 0.8127], ["O", 0.0121, 0.0012, 0.6598], ["O", 0.0548, 0.8242, 0.8299], ["O", 0.0248, 0.9999, 0.7745], ["Sc", 0.2348, 0.5128, 0.7544], ["O", 0.8276, 0.83, 0.7343], ["Sc", 0.404, 0.8936, 0.7551], ["Sc", 0.1592, 0.1636, 0.7416], ["O", 0.8015, 0.1502, 0.9008], ["Lu", 0.2316, 0.0477, 0.813], ["Lu", 0.3929, 0.8981, 0.8705], ["O", 0.8366, 0.1538, 0.6626], ["O", 0.3243, 0.7059, 0.9017], ["O", 0.3257, 0.194, 0.901], ["Sc", 0.8451, 0.7431, 0.813], ["Lu", 0.1539, 0.6579, 0.69], ["O", 0.9141, 0.6548, 0.7792], ["O", 0.1829, 0.8551, 0.8988], ["O", 0.8286, 0.1675, 0.9616], ["O", 0.3512, 0.3156, 0.7224], ["O", 0.687, 0.4783, 0.7274], ["Sc", 0.5223, 0.2307, 0.8763], ["O", 0.2893, 0.4755, 0.833], ["O", 0.2269, 0.8814, 0.7755], ["O", 0.6769, 0.3333, 0.9632], ["Sc", 0.3478, 0.4483, 0.6898], ["O", 0.9874, 0.485, 0.662], ["O", 0.5937, 0.9565, 0.8452], ["Sc", 0.2941, 0.0252, 0.9255], ["Sc", 0.0308, 0.8301, 0.7486], ["O", 0.3154, 0.737, 0.8365], ["Lu", 0.5093, 0.2779, 0.7458], ["O", 0.491, 0.0252, 0.9627], ["O", 0.9818, 0.5478, 0.9056], ["O", 0.4087, 0.2302, 0.7882], ["Sc", 0.8258, 0.8275, 0.9332], ["Sc", 0.8121, 0.5078, 0.9351], ["Sc", 0.9993, 0.3097, 0.691], ["O", 0.7009, 0.3374, 0.9054], ["Lu", 0.6653, 0.1299, 0.811], ["O", 0.48, 0.0952, 0.7235], ["Sc", 0.306, 0.0073, 0.6896], ["O", 0.6972, 0.2874, 0.8443], ["O", 0.1899, 0.3237, 0.7705], ["O", 0.1822, 0.862, 0.9622], ["O", 0.3403, 0.1599, 0.6613], ["Sc", 0.2893, 0.3184, 0.8707], ["Sc", 0.8096, 0.5056, 0.6887], ["O", 0.3365, 0.8166, 0.7137], ["O", 0.8415, 0.3362, 0.7144], ["O", 0.0546, 0.4881, 0.7757], ["O", 0.9862, 0.6419, 0.7199], ["Lu", 0.5044, 0.7529, 0.8139], ["O", 0.673, 0.97, 0.7151], ["O", 0.783, 0.5876, 0.8425], ["O", 0.1612, 0.1733, 0.8369], ["O", 0.0392, 0.541, 0.8473], ["O", 0.4944, 0.9869, 0.6626], ["O", 0.1563, 0.3251, 0.9609], ["O", 0.8338, 0.6637, 0.6619], ["Lu", 0.1658, 0.6843, 0.9347], ["O", 0.5962, 0.9419, 0.7794], ["O", 0.7074, 0.7837, 0.8402], ["O", 0.1698, 0.4766, 0.7113], ["Lu", 0.6099, 0.4075, 0.8137], ["O", 0.1594, 0.9911, 0.7202], ["Sc", 0.231, 0.5544, 0.8675], ["Lu", 0.661, 0.1491, 0.6928], ["Lu", 0.6395, 0.6351, 0.7428], ["O", 0.9888, 0.0022, 0.9613], ["O", 0.9891, 0.5185, 0.9629], ["Lu", 0.9991, 0.1834, 0.9282], ["O", 0.8009, 0.655, 0.9035], ["O", 0.9411, 0.9862, 0.9025], ["O", 0.3225, 0.6679, 0.9632], ["O", 0.3358, 0.6574, 0.6617], ["O", 0.6961, 0.3174, 0.7782], ["O", 0.1653, 0.3337, 0.6615], ["O", 0.6516, 0.7869, 0.9019], ["Lu", 0.8246, 0.0215, 0.7593], ["Lu", 0.133, 0.6784, 0.8054], ["O", 0.8356, 0.6749, 0.9631], ["Sc", 0.6612, 0.1619, 0.9347], ["Sc", 0.632, 0.61, 0.8732], ["O", 0.4679, 0.6319, 0.7184], ["O", 0.6214, 0.6118, 0.7903]]}, "definitions": "The barrier for holes is the channel's valence edge less the insulator's, and that for electrons is the insulator's conduction edge less the channel's. By our own rule, the glass's valence edge passes over one filled level for every 20 anions, which in oxides usually puts it 0.2 to 0.7 eV under the highest, and with nitrogen can put it further. Its conduction edge passes over up to as many empty levels that are spread over fewer than ten atoms.", "run_times": ["r²SCAN and HSE06 on the channel's crystal (8 atoms): 8 s on 16 vCPUs (Intel Xeon).", "melt, quench and vibrations of the glass with PET-MAD, 6 runs (105 atoms): 1,645 to 2,265 s each on 4 vCPUs (AMD EPYC).", "r²SCAN relaxation of the glass in the DFT code, 6 runs (105 atoms): 235 to 772 s each on 16 vCPUs (AMD EPYC, Intel Xeon).", "levels of the glass in the DFT code, once with HSE06 and twice with dielectric-dependent PBE0, 6 runs (105 atoms): 438 to 767 s each on 16 vCPUs (AMD EPYC, Intel Xeon).", "melt and quench of the insulator on the channel with PET-MAD, 10 runs (275 atoms): 1,118 to 1,828 s each on 16 vCPUs (AMD EPYC).", "r²SCAN relaxation of the stack in the DFT code, 10 runs (371 atoms): 284 to 699 s each on 16 vCPUs (AMD EPYC, Intel Xeon)."]}